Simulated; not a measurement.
{"formula": "GdY2PtAu2In3", "space_group": "Amm2", "property": "orbital make-up of the electronic states", "method": {"name": "r²SCAN, with Löwdin's projections of the states", "program": "our DFT code", "known_error": "In our tests on 61 crystals, our DFT code and VASP agreed within 0.05 eV on a centre and 1 point on a share nine times in ten, but another choice of orbitals often changes a share by 10 to 60% of itself, and typically moves a centre by 0.1 eV, or by 0.3 for an early metal's d and 0.7 for a metal's p."}, "notes": ["Our DFT code projects the states on free atoms' orbitals, made orthogonal by Löwdin's method, and our own script averages over energy, so counts and shares are approximate.", "A shell's centre is the mean energy of the middle 80% of its filled states, over all its element's atoms, and its marks are the means around their 10% and 90% points. Its count includes its share of the bonds, so a formally empty shell has one too.", "r²SCAN puts Gd's filled 4f states about 3 eV too high, and its empty ones too low.", "Energies are from the Fermi level, and states are counted down to −12 eV, or −17 for Gd 5d, Y 4d, In 5s and In 5p. A shell may have gaps between its marks, so its centre is a mean and needn't be a level. Weight in a distant band can pull a mark far out, and the centre too.", "Densities of states are of both spins, and are converged to about 5%, except beside narrow peaks and in dips. Those at the Fermi level are averaged over about 0.1 eV, so beside a steep edge they take in its tail.", "The rest of the states lies in shells that aren't named, such as most elements' outer s, or in no orbital, as between the atoms. Most metals' empty p shells aren't projected on, so their neighbours' counts and shares take in part of that weight.", "The d shells of Gd and Y are wide enough to take in part of the neighbours' states, so their weight in the filled states and at the Fermi level can be too high.", "The remaining notes are on the crystal's structure and ground state.", "r²SCAN can choose the wrong magnetic order in a metal."], "values": {"filled_shells": {"Gd 5d": {"electrons_per_atom": 2.2, "centre_eV": -2.52, "lower_mark_eV": -6.1, "upper_mark_eV": -0.3}, "Gd 4f": {"electrons_per_atom": 7.1, "centre_eV": -5.58, "lower_mark_eV": -5.7, "upper_mark_eV": -5.3}, "Y 4d": {"electrons_per_atom": 2.1, "centre_eV": -2.47, "lower_mark_eV": -6.0, "upper_mark_eV": -0.3}, "Pt 5d": {"electrons_per_atom": 9.0, "centre_eV": -3.43, "lower_mark_eV": -4.6, "upper_mark_eV": -2.1}, "Au 5d": {"electrons_per_atom": 9.5, "centre_eV": -5.16, "lower_mark_eV": -5.7, "upper_mark_eV": -4.4}, "In 5s": {"electrons_per_atom": 1.2, "centre_eV": -5.93, "lower_mark_eV": -8.2, "upper_mark_eV": -2.0}, "In 5p": {"electrons_per_atom": 2.3, "centre_eV": -2.66, "lower_mark_eV": -6.2, "upper_mark_eV": -0.4}}, "states_at_the_fermi_level_per_eV_per_atom": 0.41, "mean_states_per_eV_per_atom_in_ranges_from_the_fermi_level": {"−1.5 to 0 eV": 0.54, "−0.3 to 0 eV": 0.49, "0 to 0.3 eV": 0.41, "0 to 1.5 eV": 0.57}, "shares_at_the_fermi_level_percent": {"In 5p": 31, "Y 4d": 31, "Gd 5d": 15, "Pt 5d": 4, "Au 5d": 3, "In 5s": 2, "Gd 4f": 1, "the rest": 14}, "states_at_the_fermi_level_per_eV_per_atom_of_its_element": {"Gd 5d": 0.56, "Gd 4f": 0.031, "Y 4d": 0.57, "Pt 5d": 0.14, "Au 5d": 0.053, "In 5s": 0.024, "In 5p": 0.38}}, "structure": {"cell": {"a": 3.935, "b": 13.373, "c": 7.713}, "sites": [["Gd", "2a", 0, 0, 0], ["Y", "4d", 0, 0.201, 0.3958], ["Pt", "2a", 0, 0, 0.5957], ["Au", "4e", 0.5, 0.1677, 0.0972], ["In", "2b", 0.5, 0, 0.3415], ["In", "4e", 0.5, 0.1277, 0.7243]], "relaxed_in": "r²SCAN", "starting_structure": "a calculated one from the Open Quantum Materials Database"}, "ground_state": {"method": "r²SCAN", "program": "our DFT code", "energy_above_hull_meV_per_atom": 0, "magnetic_order": "antiferromagnetic"}, "notes_on_the_results": {"notes": ["Within 1.5 eV of the Fermi level the density of states, per eV and atom and averaged over about 0.1 eV, is highest (2.73) at the upper end of that range. Within 1.5 eV of the Fermi level it is lowest (0.22) at +0.50 eV.", "These states are calculated without spin–orbit coupling, which would split Au 5d, Gd 4f, In 5p and Pt 5d."]}, "run_times": {"this_property": ["Our DFT code, r²SCAN single point with density of states (18 atoms, 6×6×6 k-mesh, 10×10×10 k-mesh for the density of states, spin-polarised): 2.6 min on 16 vCPUs (AMD EPYC)."]}}